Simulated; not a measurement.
{"formula": "LaMgMnSi2", "space_group": "I-4m2", "property": "magnetic moments under pressure", "method": {"name": "r²SCAN, from cells of slightly less and more volume with the shape and atoms relaxed, at 0 K", "program": "dft", "known_error": "In our tests of r²SCAN on three strongly magnetic metals, the net moment's fall with pressure was within 12% of the measured one in two of them, but three times too small in YFe₂, and in 29 crystals whose d ln m/d ln V was 1 or more, another meta-GGA found no magnetic order in half, and typically differed by a factor of two in the rest."}, "notes": ["The remaining notes are on the crystal's structure and ground state.", "r²SCAN can give a metal moments that are too large, or that the real one lacks, and can choose the wrong order."], "structure": {"cell": {"a": 4.26, "c": 10.998}, "sites": [["La", "2a", 0, 0, 0], ["Mg", "2c", 0, 0.5, 0.25], ["Mn", "2d", 0, 0.5, 0.75], ["Si", "4e", 0, 0, 0.3889]], "relaxed_in": "r²SCAN", "starting_structure": "a calculated one from the Open Quantum Materials Database"}, "values": {"log_moment_slope_with_log_volume": 0.52, "hydrostatic_bulk_modulus_GPa": 78.6}, "ground_state": {"method": "r²SCAN", "program": "dft", "energy_above_hull_meV_per_atom": 21, "magnetic_order": "ferromagnetic"}, "notes_on_the_results": {"notes": ["With 2% less and more volume (steps of 0.02 in ln V), and the shape and atoms relaxed, in the same magnetic order, the pressure changes by +1.64 and −1.50 GPa, which is a bulk modulus of 78.6 GPa. Each 1% of volume changes a by 0.33% and c by 0.33%.", "The integral of the spin density's size, which is 0.93 μB per atom, changes by −1.05% when squeezed and by +1.04% when stretched, so d ln m/d ln V is 0.52. The net moment changes by −0.017 and +0.018 μB per formula unit."]}, "run_times": {"this_property": ["r²SCAN relaxation in a fixed cell, 5 runs (5 atoms, 864 k-points, spin-polarised): from 6 s (1 step) to 26 s (3 steps) on 16 vCPUs, summing to 1.7 min."]}}